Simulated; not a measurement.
{"material": "amorphous SiO₂/largely crystalline HfO₂ with an oxide layer of 50% Al and 50% Lu", "family": "dipole layers between amorphous silica and largely crystalline hafnia", "design": {"dopant": "Al", "codopant": "Lu", "share": 50}, "added_cations_1e14_per_cm2": {"Al": 3.63, "Lu": 3.63}, "method": "Learned potentials made this structure. NEP89 quenched the two films, and PET-MAD relaxed them, and then, with every mass set to 25 u, melted the middle of the stack at 5000 K, held it at 3200 K for 4.5 ps, cooled it to 1400 K in 9 ps and then to 100 K, and relaxed it. r²SCAN at 500 eV (PAW, Γ point, dipole correction) then relaxed it for up to 12 steps, towards 0.12 eV/Å. Atoms tagged 0 stayed where the potentials put them, and those tagged 2 moved as one body. The undoped stacks' and crystalline oxides' values were calculated beforehand in the DFT code, with the same PAW files. A threshold shift is the vacuum step of a blank, which is the same stack with a layer of HfO₂, less this stack's.", "check_against_measurements": "This method missed its check: for six elements, differences between mean shifts were 0.32 V off, where 0.25 was allowed and predicting no change gives 0.44. That supports a large change's direction, and not its size. The other quantities are unchecked. Measured with Al alone, in other stacks: +40 mV for each 10¹⁴/cm² (Suarez-Segovia et al., IEEE Electron Device Letters), and +0.12 V for 0.56 nm of its oxide (Zheng et al., IEEE Transactions on Electron Devices, 2022). No measured shift was compared for Lu.", "limits": "There is no silicon channel, gate metal or fixed charge, and the layer was put at the interface by hand. The potentials have no explicit long-range electrostatics. PET-MAD's energies favour large dipoles more than r²SCAN's do, so it probably exaggerates differences between layers. The slab's free faces can set its gap. The melt's height is fixed by an assumed volume for each oxide, which the added thickness mostly repeats.", "note": "This is one small glass. Its step scatters from glass to glass by 0.6 to 1.2 V, depending on the layer, so only the mean of many is a prediction. A state's shares are as the DFT code divides it among the atoms, and another division would give other shares.", "zero_of_the_shifts": "The blank only adds HfO₂ to HfO₂, which should shift nothing, yet its vacuum step lies 0.26 ± 0.05 V from that of the stack with no layer, for an unknown cause. So the zero of these shifts is unsure by about that much, and those from the blank were mostly more negative than the measured ones. This layer's mean shift is negative from the blank and positive from the stack with no layer, so the calculation doesn't show which way it moves a threshold.", "threshold_shift_of_all_cells_V": {"mean": -0.135, "standard_error": 0.084, "cells": 128, "mean_from_the_stack_with_no_layer": 0.13}, "r2SCAN": {"vacuum_step_hafnia_less_silica_eV": -1.71, "slab_gap_eV": 3.701, "highest_filled_state_shares": {"Si": 0.01, "O": 0.94, "Hf": 0.01, "Lu": 0.0, "Al": 0.04}, "lowest_empty_state_shares": {"Si": 0.0, "O": 0.4, "Hf": 0.6, "Lu": 0.0, "Al": 0.0}, "threshold_shift_V": -0.203, "largest_force_left_eV_per_angstrom": 0.105, "dopants": {"Al": {"effective_coordination_number": 4.01, "oxygen_bond_angstrom": 1.79, "share_of_its_oxygens_on_Si": 0.62, "share_of_its_oxygens_on_Hf": 0.38}, "Lu": {"effective_coordination_number": 5.08, "oxygen_bond_angstrom": 2.188, "share_of_its_oxygens_on_Si": 0.55, "share_of_its_oxygens_on_Hf": 0.55}}, "Si_O_Si_bridges": 39, "oxygens_on_one_Si": 18, "O_O_bonds": 0}, "structure_from_the_learned_potentials": {"cell_angstrom": [10.5, 10.5, 29.0], "elements": "Si Si O O O O Si Si O Si Si Si O O Si O O O O O Si Si Si O Si Si O O Si Si O Si O O O O O Si Si O O O O O O O O O O O Si O Si O O O Si O O O Si O O O O O O O O Si Si O O O O O O O O Hf Hf O Hf Hf O O Hf O O Hf Hf O O O Hf O O O O O O O Hf O O Hf Hf Hf Hf O O Hf Hf O O O Hf Hf O O O O O O Hf O O Hf Hf O O O O Hf O O Hf O O O Hf O Hf O Lu Al O Al O O Lu Al O O O O O O O Lu O Lu O Al", "tags": "01010001011101111101010101100000111011110001101110110101101000011001101012222211222222211221121212121111111222211221222111212212121221111122111111111111111111111111", "positions_angstrom": [[0.085, 1.847, 6.35], [1.028, 8.186, 9.374], [5.733, 1.923, 9.012], [0.12, 1.836, 12.039], [9.48, 2.924, 5.718], [9.494, 8.159, 6.29], [8.336, 3.964, 6.345], [0.742, 8.908, 11.975], [6.788, 7.422, 6.06], [10.314, 0.483, 12.852], [6.918, 1.093, 9.698], [5.061, 0.543, 15.159], [6.843, 3.628, 5.771], [9.213, 9.466, 16.33], [6.068, 8.928, 10.374], [3.739, 4.401, 12.715], [9.855, 4.077, 14.536], [1.099, 8.854, 15.356], [8.656, 5.58, 6.241], [0.078, 7.164, 16.836], [0.212, 9.227, 6.641], [10.148, 3.338, 11.627], [4.4, 2.756, 8.617], [8.65, 3.622, 12.104], [8.275, 7.118, 6.721], [8.526, 7.137, 9.899], [9.839, 9.75, 11.869], [4.267, 8.167, 5.278], [3.259, 9.254, 6.028], [3.869, 7.798, 8.397], [1.657, 8.867, 5.917], [5.261, 3.991, 6.032], [4.646, 1.925, 12.228], [8.334, 5.698, 10.576], [1.601, 9.068, 10.606], [4.216, 2.88, 5.407], [5.478, 9.733, 11.714], [5.794, 0.749, 12.294], [9.169, 4.045, 15.974], [3.779, 3.37, 9.949], [1.594, 2.156, 5.8], [10.28, 0.24, 6.154], [2.362, 7.375, 8.825], [4.848, 8.047, 9.707], [3.028, 7.819, 13.983], [8.092, 7.309, 8.342], [8.402, 1.493, 9.274], [6.569, 10.057, 9.323], [6.226, 4.284, 11.298], [3.715, 9.208, 7.599], [7.62, 4.871, 11.82], [7.418, 8.07, 10.692], [5.203, 6.975, 5.957], [7.533, 5.716, 13.159], [8.313, 3.641, 7.926], [3.693, 0.327, 14.275], [10.094, 8.254, 15.67], [0.012, 2.103, 7.951], [10.167, 7.413, 9.882], [4.516, 6.73, 7.397], [3.172, 1.799, 6.078], [5.078, 5.465, 5.332], [3.427, 1.845, 7.688], [0.752, 4.337, 12.403], [10.125, 3.481, 10.016], [3.462, 0.288, 5.521], [4.916, 3.97, 7.644], [9.426, 0.673, 14.126], [6.974, 1.258, 11.324], [9.313, 2.744, 8.819], [0.876, 4.162, 14.072], [0.502, 9.185, 8.259], [7.904, 0.703, 17.996], [4.283, 4.241, 21.909], [1.806, 2.486, 23.667], [4.615, 5.991, 23.721], [9.865, 2.484, 23.721], [1.806, 5.988, 23.668], [8.221, 7.764, 18.151], [9.181, 5.952, 18.133], [3.172, 9.488, 22.194], [7.055, 9.49, 23.665], [5.76, 7.737, 23.295], [0.509, 4.233, 23.296], [4.283, 0.739, 21.91], [1.755, 7.739, 21.708], [0.508, 7.735, 23.295], [3.585, 8.967, 16.135], [6.228, 0.782, 13.902], [0.511, 0.734, 23.297], [8.423, 9.487, 22.194], [8.085, 4.236, 18.348], [8.181, 6.065, 20.044], [9.535, 0.736, 21.909], [4.16, 2.471, 18.289], [7.005, 7.734, 21.708], [2.842, 9.451, 19.985], [1.806, 9.486, 23.667], [0.344, 9.25, 19.516], [7.057, 5.99, 23.668], [6.516, 7.481, 15.121], [2.732, 0.737, 18.032], [6.618, 4.236, 19.651], [8.331, 5.449, 16.06], [5.646, 6.029, 19.767], [1.54, 7.628, 19.656], [1.604, 4.246, 19.575], [3.172, 5.99, 22.194], [5.758, 0.737, 23.296], [4.614, 9.487, 23.721], [7.053, 2.486, 23.666], [4.052, 9.541, 18.304], [9.222, 9.615, 18.378], [9.866, 5.985, 23.719], [1.755, 4.238, 21.711], [5.542, 9.424, 19.846], [8.422, 2.484, 22.195], [8.423, 5.985, 22.194], [4.612, 2.491, 23.722], [8.083, 9.555, 20.063], [2.868, 2.468, 20.011], [5.364, 7.898, 17.872], [9.533, 4.233, 21.91], [8.107, 2.351, 20.051], [3.172, 2.49, 22.194], [7.005, 0.737, 21.709], [0.336, 2.684, 19.612], [5.758, 4.239, 23.297], [9.218, 2.452, 18.337], [7.003, 4.239, 21.711], [2.602, 7.605, 17.996], [1.755, 0.74, 21.709], [9.534, 7.736, 21.907], [6.724, 7.734, 19.588], [4.097, 6.392, 16.108], [2.848, 5.956, 20.083], [6.608, 0.711, 19.648], [2.755, 4.118, 17.988], [4.284, 7.739, 21.907], [9.865, 9.485, 23.72], [1.446, 0.778, 19.511], [0.363, 5.955, 19.318], [2.301, 7.15, 15.928], [5.532, 2.467, 19.894], [4.188, 5.867, 18.194], [5.208, 7.982, 16.042], [1.685, 2.858, 14.472], [7.844, 6.565, 14.62], [4.753, 2.007, 15.829], [5.355, 4.079, 18.009], [7.97, 0.564, 15.571], [4.66, 3.604, 11.429], [5.194, 0.709, 18.165], [8.503, 2.578, 16.249], [10.231, 4.141, 17.246], [0.833, 7.399, 12.391], [10.432, 0.783, 18.119], [1.644, 5.536, 14.592], [9.292, 7.577, 14.498], [2.496, 6.225, 12.751], [5.917, 9.962, 15.967], [3.648, 2.709, 14.063], [1.338, 10.099, 13.08], [2.549, 9.483, 14.442]]}, "structure_after_r2SCAN": {"cell_angstrom": [10.5, 10.5, 29.0], "elements": "Si Si O O O O Si Si O Si Si Si O O Si O O O O O Si Si Si O Si Si O O Si Si O Si O O O O O Si Si O O O O O O O O O O O Si O Si O O O Si O O O Si O O O O O O O O Si Si O O O O O O O O Hf Hf O Hf Hf O O Hf O O Hf Hf O O O Hf O O O O O O O Hf O O Hf Hf Hf Hf O O Hf Hf O O O Hf Hf O O O O O O Hf O O Hf Hf O O O O Hf O O Hf O O O Hf O Hf O Lu Al O Al O O Lu Al O O O O O O O Lu O Lu O Al", "tags": "01010001011101111101010101100000111011110001101110110101101000011001101012222211222222211221121212121111111222211221222111212212121221111122111111111111111111111111", "positions_angstrom": [[0.085, 1.847, 6.35], [0.989, 8.131, 9.358], [5.733, 1.923, 9.012], [-0.163, 1.6, 12.113], [9.48, 2.924, 5.718], [9.494, 8.159, 6.29], [8.336, 3.964, 6.345], [0.515, 8.683, 11.974], [6.788, 7.422, 6.06], [10.015, 0.213, 12.876], [6.886, 1.089, 9.749], [4.733, 0.184, 15.178], [6.843, 3.628, 5.771], [8.828, 9.073, 16.405], [6.07, 8.869, 10.365], [3.535, 4.165, 12.769], [9.581, 3.582, 14.631], [0.737, 8.524, 15.464], [8.656, 5.58, 6.241], [-0.302, 6.799, 16.944], [0.212, 9.227, 6.641], [9.956, 3.12, 11.665], [4.4, 2.756, 8.617], [8.446, 3.46, 12.035], [8.275, 7.118, 6.721], [8.482, 7.045, 9.894], [9.615, 9.524, 11.811], [4.267, 8.167, 5.278], [3.259, 9.254, 6.028], [3.869, 7.798, 8.397], [1.657, 8.867, 5.917], [5.261, 3.991, 6.032], [4.456, 1.745, 12.198], [8.213, 5.603, 10.565], [1.47, 8.935, 10.684], [4.216, 2.88, 5.407], [5.422, 9.596, 11.717], [5.639, 0.611, 12.297], [8.826, 3.6, 16.037], [3.692, 3.312, 9.932], [1.594, 2.156, 5.8], [10.28, 0.24, 6.154], [2.362, 7.375, 8.825], [4.856, 8.014, 9.685], [2.67, 7.487, 14.101], [8.092, 7.309, 8.342], [8.372, 1.533, 9.354], [6.578, 10.044, 9.37], [6.045, 4.167, 11.254], [3.715, 9.208, 7.599], [7.451, 4.739, 11.765], [7.398, 7.993, 10.697], [5.203, 6.975, 5.957], [7.309, 5.492, 13.149], [8.313, 3.641, 7.926], [3.373, -0.04, 14.302], [9.744, 7.886, 15.766], [0.012, 2.103, 7.951], [10.137, 7.299, 9.83], [4.516, 6.73, 7.397], [3.172, 1.799, 6.078], [5.078, 5.465, 5.332], [3.427, 1.845, 7.688], [0.525, 4.064, 12.544], [10.116, 3.388, 10.082], [3.462, 0.288, 5.521], [4.916, 3.97, 7.644], [9.068, 0.324, 14.121], [6.84, 1.194, 11.391], [9.313, 2.744, 8.819], [0.598, 3.812, 14.2], [0.502, 9.185, 8.259], [7.453, 0.258, 18.07], [3.752, 3.75, 21.994], [1.275, 1.995, 23.752], [4.084, 5.5, 23.806], [9.334, 1.993, 23.806], [1.275, 5.498, 23.752], [7.777, 7.3, 18.221], [8.734, 5.5, 18.209], [2.641, 8.997, 22.279], [6.524, 8.999, 23.75], [5.229, 7.246, 23.38], [-0.022, 3.742, 23.381], [3.752, 0.248, 21.995], [1.224, 7.248, 21.793], [-0.023, 7.244, 23.38], [3.236, 8.603, 16.253], [5.908, 0.578, 13.944], [-0.02, 0.243, 23.381], [7.892, 8.996, 22.278], [7.63, 3.783, 18.408], [7.696, 5.589, 20.118], [9.004, 0.245, 21.994], [3.701, 1.992, 18.372], [6.474, 7.244, 21.793], [2.336, 8.978, 20.09], [1.275, 8.995, 23.752], [-0.152, 8.754, 19.595], [6.526, 5.499, 23.753], [6.148, 6.998, 15.242], [2.264, 0.258, 18.133], [6.155, 3.762, 19.717], [7.999, 5.009, 16.082], [5.176, 5.563, 19.838], [1.068, 7.158, 19.732], [1.127, 3.77, 19.65], [2.64, 5.5, 22.279], [5.227, 0.246, 23.381], [4.083, 8.996, 23.805], [6.522, 1.995, 23.75], [3.581, 9.061, 18.415], [8.75, 9.154, 18.459], [9.335, 5.494, 23.803], [1.224, 3.747, 21.796], [5.045, 8.954, 19.954], [7.891, 1.993, 22.28], [7.891, 5.494, 22.278], [4.081, 2.0, 23.807], [7.587, 9.078, 20.137], [2.371, 1.984, 20.095], [4.966, 7.47, 17.948], [9.002, 3.742, 21.995], [7.601, 1.889, 20.126], [2.641, 1.999, 22.278], [6.474, 0.246, 21.794], [-0.158, 2.225, 19.711], [5.226, 3.748, 23.382], [8.752, 1.993, 18.43], [6.471, 3.748, 21.796], [2.2, 7.181, 18.101], [1.224, 0.249, 21.794], [9.002, 7.245, 21.991], [6.258, 7.266, 19.658], [3.695, 6.002, 16.2], [2.362, 5.476, 20.162], [6.125, 0.235, 19.712], [2.307, 3.639, 18.082], [3.753, 7.248, 21.992], [9.334, 8.994, 23.805], [0.972, 0.303, 19.601], [-0.105, 5.487, 19.392], [1.924, 6.806, 16.026], [5.038, 1.987, 19.966], [3.732, 5.393, 18.274], [4.842, 7.575, 16.119], [1.5, 2.558, 14.558], [7.527, 6.198, 14.69], [4.406, 1.617, 15.904], [4.906, 3.604, 18.088], [7.621, 0.164, 15.591], [4.496, 3.458, 11.453], [4.74, 0.22, 18.211], [8.12, 2.154, 16.307], [9.824, 3.694, 17.353], [0.578, 7.168, 12.376], [9.966, 0.319, 18.235], [1.27, 5.22, 14.722], [8.973, 7.199, 14.582], [2.154, 5.898, 12.842], [5.61, 9.565, 15.902], [3.452, 2.425, 14.074], [1.013, 9.817, 13.183], [2.196, 9.151, 14.537]]}, "run_times": ["melt and quench of 2 cells with the learned potential PET-MAD, 64 runs (164 atoms): 1,995 to 9,779 s each on 4 vCPUs (AMD EPYC, Intel Xeon).", "r²SCAN relaxation, 128 runs (164 atoms): 112 to 1,323 s each on 16 vCPUs (AMD EPYC, Intel Xeon).", "HSE06 single point, 4 runs (164 atoms): 465 to 847 s each on 16 vCPUs (AMD EPYC, Intel Xeon)."]}